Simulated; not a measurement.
{"series": "on amorphous SiO₂ with 4.1 OH per nm²: first ZrL₄ binds at O–H and loses L as HL; then the grafted group loses L as HL to another O–H; and in this step H₂O replaces the grafted group's L with OH, releasing HL", "what_changes": "the ligand L", "about": "These values are gathered from the members' own records, and the series may have further members that aren't given here. A pair of members is compared in the methods that have both. The methods disagree on it if two put it in opposite orders, each by more than any stated margin, and it's otherwise too close to tell if one is within that margin. Signs are counted likewise. A percentage is null where the mean size is within the margin. Agreement between methods doesn't show that they're right.", "quantities": [{"quantity": "the barrier from the lowest earlier minimum on the surface to the saddle, in eV", "methods_and_checks": ["Plane-wave PAW DFT on slabs in VASP 6.6.1, with no zero-point terms. A learned potential proposed the structures, r²SCAN+rVV10 converged them, and any other method is a single point on those. This sort of step missed our check against measurements. Against 4 measured apparent activation energies, of silanes with silica's OH and of water with Al–CH₃, with zero-point terms added, r²SCAN+rVV10 was off by 0.27 eV on average (31% of their mean size), and too low in 2. On the same structures the error was 0.26 eV (30%) in HSE06-D3(BJ), 0.28 eV (33%) in rev-vdW-DF2, 0.48 eV (56%) in RPBE. Of 5 differences over 0.3 eV between those cases, r²SCAN+rVV10 had the right sign in 3, and was off by 0.45 eV (55%) on average. One reference was measured in supercritical CO₂, and one is our slope through two measured rates. No barrier of a metal precursor, or on a nitride, was checked. As a rough test of energies, one molecule's ligand exchanges in r²SCAN+rVV10 released this share of a whole cycle's measured heat, which includes the film's condensation: 72% for Al₂O₃. These checks, and any counts of repeated searches, are from calculations in our DFT code, another code. On our DFT code's structures for 81 cases, VASP's barriers and energies differed from that code's by a mean 0.016 eV in r²SCAN+rVV10 (1.4% of their mean size), by 0.009 eV or less in HSE06-D3(BJ) and RPBE (under 1%), and by 0.031 eV in rev-vdW-DF2 (3%). In the 38 quickest of 64 cases that were repeated whole, r²SCAN+rVV10's values differed by a median 0.013 eV (1%). But three of those searches ended with another path or site, and had values up to fourfold, or 1.5 eV, apart. RPBE has no dispersion term, so can put a state that dispersion binds, as it does a large adsorbed molecule, far too high. The methods' agreement is therefore also counted without it. A value “on a cluster” is a hybrid's on the slab, corrected to the named method on a cluster that is cut from it, and so isn't independent of that hybrid's."], "members": [{"member": "Cl", "note": "Its first exchange was kept to paired silanols, and so may be at another site than that exchange's own record has. It lies at whichever site of one amorphous patch its own search chose, so a difference from another member can be that of their sites.", "r²SCAN+rVV10": 0.9, "CCSD(T) on a cluster": 1.07, "HSE06-D3(BJ)": 0.97, "rev-vdW-DF2": 0.87, "RPBE": 1.15, "ωB97M-V on a cluster": 1.05}, {"member": "NMe₂", "note": "Its own record lists a doubt. Its first exchange was kept to paired silanols, and so may be at another site than that exchange's own record has. It lies at whichever site of one amorphous patch its own search chose, so a difference from another member can be that of their sites.", "r²SCAN+rVV10": 0.27, "HSE06-D3(BJ)": 0.38, "rev-vdW-DF2": 0.33, "RPBE": 0.77, "ωB97M-V on a cluster": 0.32}], "agreement": {"margin": 0.03, "all methods but CCSD(T) on a cluster and RPBE and ωB97M-V on a cluster": {"on_each_member's_sign": {"agree": 2, "disagree": 0}, "on_each_pair's_order": {"agree": 1, "disagree": 0}}, "all methods": {"on_each_member's_sign": {"agree": 2, "disagree": 0}, "on_each_pair's_order": {"agree": 1, "disagree": 0}}, "HSE06-D3(BJ) against r²SCAN+rVV10": {"on_each_member's_sign": {"agree": 2, "disagree": 0}, "on_each_pair's_order": {"agree": 1, "disagree": 0}, "mean_difference": 0.09, "mean_absolute_difference_as_percent_of_the_mean_size": 15.4, "mean_absolute_difference_in_changes_between_members_as_percent_of_their_mean_size": 6.3}, "rev-vdW-DF2 against r²SCAN+rVV10": {"on_each_member's_sign": {"agree": 2, "disagree": 0}, "on_each_pair's_order": {"agree": 1, "disagree": 0}, "mean_difference": 0.015, "mean_absolute_difference_as_percent_of_the_mean_size": 7.7, "mean_absolute_difference_in_changes_between_members_as_percent_of_their_mean_size": 14.3}, "RPBE against r²SCAN+rVV10": {"on_each_member's_sign": {"agree": 2, "disagree": 0}, "on_each_pair's_order": {"agree": 1, "disagree": 0}, "mean_difference": 0.375, "mean_absolute_difference_as_percent_of_the_mean_size": 64.1, "mean_absolute_difference_in_changes_between_members_as_percent_of_their_mean_size": 39.7}, "ωB97M-V on a cluster against r²SCAN+rVV10": {"on_each_member's_sign": {"agree": 2, "disagree": 0}, "on_each_pair's_order": {"agree": 1, "disagree": 0}, "mean_difference": 0.1, "mean_absolute_difference_as_percent_of_the_mean_size": 17.1, "mean_absolute_difference_in_changes_between_members_as_percent_of_their_mean_size": 15.9}}}, {"quantity": "the largest rise on the whole way from the reactants to the products, any desorption included, in eV", "methods_and_checks": ["Plane-wave PAW DFT on slabs in VASP 6.6.1, with no zero-point terms. A learned potential proposed the structures, r²SCAN+rVV10 converged them, and any other method is a single point on those. This sort of step missed our check against measurements. Against 4 measured apparent activation energies, of silanes with silica's OH and of water with Al–CH₃, with zero-point terms added, r²SCAN+rVV10 was off by 0.27 eV on average (31% of their mean size), and too low in 2. On the same structures the error was 0.26 eV (30%) in HSE06-D3(BJ), 0.28 eV (33%) in rev-vdW-DF2, 0.48 eV (56%) in RPBE. Of 5 differences over 0.3 eV between those cases, r²SCAN+rVV10 had the right sign in 3, and was off by 0.45 eV (55%) on average. One reference was measured in supercritical CO₂, and one is our slope through two measured rates. No barrier of a metal precursor, or on a nitride, was checked. As a rough test of energies, one molecule's ligand exchanges in r²SCAN+rVV10 released this share of a whole cycle's measured heat, which includes the film's condensation: 72% for Al₂O₃. These checks, and any counts of repeated searches, are from calculations in our DFT code, another code. On our DFT code's structures for 81 cases, VASP's barriers and energies differed from that code's by a mean 0.016 eV in r²SCAN+rVV10 (1.4% of their mean size), by 0.009 eV or less in HSE06-D3(BJ) and RPBE (under 1%), and by 0.031 eV in rev-vdW-DF2 (3%). In the 38 quickest of 64 cases that were repeated whole, r²SCAN+rVV10's values differed by a median 0.013 eV (1%). But three of those searches ended with another path or site, and had values up to fourfold, or 1.5 eV, apart. RPBE has no dispersion term, so can put a state that dispersion binds, as it does a large adsorbed molecule, far too high. The methods' agreement is therefore also counted without it. A value “on a cluster” is a hybrid's on the slab, corrected to the named method on a cluster that is cut from it, and so isn't independent of that hybrid's."], "members": [{"member": "Cl", "note": "Its first exchange was kept to paired silanols, and so may be at another site than that exchange's own record has. It lies at whichever site of one amorphous patch its own search chose, so a difference from another member can be that of their sites.", "r²SCAN+rVV10": 1.5, "CCSD(T) on a cluster": 1.46, "HSE06-D3(BJ)": 1.46, "rev-vdW-DF2": 1.38, "RPBE": 1.17, "ωB97M-V on a cluster": 1.47}, {"member": "NMe₂", "note": "Its own record lists a doubt. Its first exchange was kept to paired silanols, and so may be at another site than that exchange's own record has. It lies at whichever site of one amorphous patch its own search chose, so a difference from another member can be that of their sites.", "r²SCAN+rVV10": 1.15, "HSE06-D3(BJ)": 1.13, "rev-vdW-DF2": 1.07, "RPBE": 0.77, "ωB97M-V on a cluster": 1.14}], "agreement": {"margin": 0.03, "all methods but CCSD(T) on a cluster and RPBE and ωB97M-V on a cluster": {"on_each_member's_sign": {"agree": 2, "disagree": 0}, "on_each_pair's_order": {"agree": 1, "disagree": 0}}, "all methods": {"on_each_member's_sign": {"agree": 2, "disagree": 0}, "on_each_pair's_order": {"agree": 1, "disagree": 0}}, "HSE06-D3(BJ) against r²SCAN+rVV10": {"on_each_member's_sign": {"agree": 2, "disagree": 0}, "on_each_pair's_order": {"agree": 1, "disagree": 0}, "mean_difference": -0.03, "mean_absolute_difference_as_percent_of_the_mean_size": 2.3, "mean_absolute_difference_in_changes_between_members_as_percent_of_their_mean_size": 5.7}, "rev-vdW-DF2 against r²SCAN+rVV10": {"on_each_member's_sign": {"agree": 2, "disagree": 0}, "on_each_pair's_order": {"agree": 1, "disagree": 0}, "mean_difference": -0.1, "mean_absolute_difference_as_percent_of_the_mean_size": 7.5, "mean_absolute_difference_in_changes_between_members_as_percent_of_their_mean_size": 11.4}, "RPBE against r²SCAN+rVV10": {"on_each_member's_sign": {"agree": 2, "disagree": 0}, "on_each_pair's_order": {"agree": 1, "disagree": 0}, "mean_difference": -0.355, "mean_absolute_difference_as_percent_of_the_mean_size": 26.8, "mean_absolute_difference_in_changes_between_members_as_percent_of_their_mean_size": 14.3}, "ωB97M-V on a cluster against r²SCAN+rVV10": {"on_each_member's_sign": {"agree": 2, "disagree": 0}, "on_each_pair's_order": {"agree": 1, "disagree": 0}, "mean_difference": -0.02, "mean_absolute_difference_as_percent_of_the_mean_size": 1.5, "mean_absolute_difference_in_changes_between_members_as_percent_of_their_mean_size": 5.7}}}, {"quantity": "the saddle's energy from the gas, in eV", "methods_and_checks": ["Plane-wave PAW DFT on slabs in VASP 6.6.1, with no zero-point terms. A learned potential proposed the structures, r²SCAN+rVV10 converged them, and any other method is a single point on those. This sort of step missed our check against measurements. Against 4 measured apparent activation energies, of silanes with silica's OH and of water with Al–CH₃, with zero-point terms added, r²SCAN+rVV10 was off by 0.27 eV on average (31% of their mean size), and too low in 2. On the same structures the error was 0.26 eV (30%) in HSE06-D3(BJ), 0.28 eV (33%) in rev-vdW-DF2, 0.48 eV (56%) in RPBE. Of 5 differences over 0.3 eV between those cases, r²SCAN+rVV10 had the right sign in 3, and was off by 0.45 eV (55%) on average. One reference was measured in supercritical CO₂, and one is our slope through two measured rates. No barrier of a metal precursor, or on a nitride, was checked. As a rough test of energies, one molecule's ligand exchanges in r²SCAN+rVV10 released this share of a whole cycle's measured heat, which includes the film's condensation: 72% for Al₂O₃. These checks, and any counts of repeated searches, are from calculations in our DFT code, another code. On our DFT code's structures for 81 cases, VASP's barriers and energies differed from that code's by a mean 0.016 eV in r²SCAN+rVV10 (1.4% of their mean size), by 0.009 eV or less in HSE06-D3(BJ) and RPBE (under 1%), and by 0.031 eV in rev-vdW-DF2 (3%). In the 38 quickest of 64 cases that were repeated whole, r²SCAN+rVV10's values differed by a median 0.013 eV (1%). But three of those searches ended with another path or site, and had values up to fourfold, or 1.5 eV, apart. RPBE has no dispersion term, so can put a state that dispersion binds, as it does a large adsorbed molecule, far too high. The methods' agreement is therefore also counted without it. A value “on a cluster” is a hybrid's on the slab, corrected to the named method on a cluster that is cut from it, and so isn't independent of that hybrid's."], "members": [{"member": "Cl", "note": "Its first exchange was kept to paired silanols, and so may be at another site than that exchange's own record has. It lies at whichever site of one amorphous patch its own search chose, so a difference from another member can be that of their sites.", "r²SCAN+rVV10": -0.2, "CCSD(T) on a cluster": 0.04, "HSE06-D3(BJ)": -0.07, "rev-vdW-DF2": -0.14, "RPBE": 0.26, "ωB97M-V on a cluster": 0.0}, {"member": "NMe₂", "note": "Its own record lists a doubt. Its first exchange was kept to paired silanols, and so may be at another site than that exchange's own record has. It lies at whichever site of one amorphous patch its own search chose, so a difference from another member can be that of their sites.", "r²SCAN+rVV10": -0.55, "HSE06-D3(BJ)": -0.38, "rev-vdW-DF2": -0.4, "RPBE": 0.32, "ωB97M-V on a cluster": -0.45}], "agreement": {"margin": 0.03, "all methods but CCSD(T) on a cluster and RPBE and ωB97M-V on a cluster": {"on_each_member's_sign": {"agree": 2, "disagree": 0}, "on_each_pair's_order": {"agree": 1, "disagree": 0}}, "all methods": {"on_each_member's_sign": {"agree": 0, "disagree": 2}, "on_each_pair's_order": {"agree": 0, "disagree": 1}}, "HSE06-D3(BJ) against r²SCAN+rVV10": {"on_each_member's_sign": {"agree": 2, "disagree": 0}, "on_each_pair's_order": {"agree": 1, "disagree": 0}, "mean_difference": 0.15, "mean_absolute_difference_as_percent_of_the_mean_size": 40.0, "mean_absolute_difference_in_changes_between_members_as_percent_of_their_mean_size": 11.4}, "rev-vdW-DF2 against r²SCAN+rVV10": {"on_each_member's_sign": {"agree": 2, "disagree": 0}, "on_each_pair's_order": {"agree": 1, "disagree": 0}, "mean_difference": 0.105, "mean_absolute_difference_as_percent_of_the_mean_size": 28.0, "mean_absolute_difference_in_changes_between_members_as_percent_of_their_mean_size": 25.7}, "RPBE against r²SCAN+rVV10": {"on_each_member's_sign": {"agree": 0, "disagree": 2}, "on_each_pair's_order": {"agree": 0, "disagree": 1}, "mean_difference": 0.665, "mean_absolute_difference_as_percent_of_the_mean_size": 177.3, "mean_absolute_difference_in_changes_between_members_as_percent_of_their_mean_size": 117.1}, "ωB97M-V on a cluster against r²SCAN+rVV10": {"on_each_member's_sign": {"agree": 1, "disagree": 0, "too_close_to_tell": 1}, "on_each_pair's_order": {"agree": 1, "disagree": 0}, "mean_difference": 0.15, "mean_absolute_difference_as_percent_of_the_mean_size": 40.0, "mean_absolute_difference_in_changes_between_members_as_percent_of_their_mean_size": 28.6}}}, {"quantity": "the adsorption energy, in eV", "methods_and_checks": ["Plane-wave PAW DFT on slabs in VASP 6.6.1, with no zero-point terms. A learned potential proposed the structures, r²SCAN+rVV10 converged them, and any other method is a single point on those. This sort of step missed our check against measurements. Against 4 measured apparent activation energies, of silanes with silica's OH and of water with Al–CH₃, with zero-point terms added, r²SCAN+rVV10 was off by 0.27 eV on average (31% of their mean size), and too low in 2. On the same structures the error was 0.26 eV (30%) in HSE06-D3(BJ), 0.28 eV (33%) in rev-vdW-DF2, 0.48 eV (56%) in RPBE. Of 5 differences over 0.3 eV between those cases, r²SCAN+rVV10 had the right sign in 3, and was off by 0.45 eV (55%) on average. One reference was measured in supercritical CO₂, and one is our slope through two measured rates. No barrier of a metal precursor, or on a nitride, was checked. As a rough test of energies, one molecule's ligand exchanges in r²SCAN+rVV10 released this share of a whole cycle's measured heat, which includes the film's condensation: 72% for Al₂O₃. These checks, and any counts of repeated searches, are from calculations in our DFT code, another code. On our DFT code's structures for 81 cases, VASP's barriers and energies differed from that code's by a mean 0.016 eV in r²SCAN+rVV10 (1.4% of their mean size), by 0.009 eV or less in HSE06-D3(BJ) and RPBE (under 1%), and by 0.031 eV in rev-vdW-DF2 (3%). In the 38 quickest of 64 cases that were repeated whole, r²SCAN+rVV10's values differed by a median 0.013 eV (1%). But three of those searches ended with another path or site, and had values up to fourfold, or 1.5 eV, apart. RPBE has no dispersion term, so can put a state that dispersion binds, as it does a large adsorbed molecule, far too high. The methods' agreement is therefore also counted without it. A value “on a cluster” is a hybrid's on the slab, corrected to the named method on a cluster that is cut from it, and so isn't independent of that hybrid's."], "members": [{"member": "Cl", "note": "In its adsorbed state a bond of the surface's own has already changed. Its first exchange was kept to paired silanols, and so may be at another site than that exchange's own record has. It lies at whichever site of one amorphous patch its own search chose, so a difference from another member can be that of their sites.", "r²SCAN+rVV10": -1.1, "CCSD(T) on a cluster": -1.02, "HSE06-D3(BJ)": -1.04, "rev-vdW-DF2": -1.01, "RPBE": -0.89, "ωB97M-V on a cluster": -1.05}, {"member": "NMe₂", "note": "Its own record lists a doubt. In its adsorbed state a bond of the surface's own has already changed. Its first exchange was kept to paired silanols, and so may be at another site than that exchange's own record has. It lies at whichever site of one amorphous patch its own search chose, so a difference from another member can be that of their sites.", "r²SCAN+rVV10": -0.82, "HSE06-D3(BJ)": -0.76, "rev-vdW-DF2": -0.73, "RPBE": -0.45, "ωB97M-V on a cluster": -0.77}], "agreement": {"margin": 0.03, "all methods but CCSD(T) on a cluster and RPBE and ωB97M-V on a cluster": {"on_each_member's_sign": {"agree": 2, "disagree": 0}, "on_each_pair's_order": {"agree": 1, "disagree": 0}}, "all methods": {"on_each_member's_sign": {"agree": 2, "disagree": 0}, "on_each_pair's_order": {"agree": 1, "disagree": 0}}, "HSE06-D3(BJ) against r²SCAN+rVV10": {"on_each_member's_sign": {"agree": 2, "disagree": 0}, "on_each_pair's_order": {"agree": 1, "disagree": 0}, "mean_difference": 0.06, "mean_absolute_difference_as_percent_of_the_mean_size": 6.2, "mean_absolute_difference_in_changes_between_members_as_percent_of_their_mean_size": 0.0}, "rev-vdW-DF2 against r²SCAN+rVV10": {"on_each_member's_sign": {"agree": 2, "disagree": 0}, "on_each_pair's_order": {"agree": 1, "disagree": 0}, "mean_difference": 0.09, "mean_absolute_difference_as_percent_of_the_mean_size": 9.4, "mean_absolute_difference_in_changes_between_members_as_percent_of_their_mean_size": 0.0}, "RPBE against r²SCAN+rVV10": {"on_each_member's_sign": {"agree": 2, "disagree": 0}, "on_each_pair's_order": {"agree": 1, "disagree": 0}, "mean_difference": 0.29, "mean_absolute_difference_as_percent_of_the_mean_size": 30.2, "mean_absolute_difference_in_changes_between_members_as_percent_of_their_mean_size": 57.1}, "ωB97M-V on a cluster against r²SCAN+rVV10": {"on_each_member's_sign": {"agree": 2, "disagree": 0}, "on_each_pair's_order": {"agree": 1, "disagree": 0}, "mean_difference": 0.05, "mean_absolute_difference_as_percent_of_the_mean_size": 5.2, "mean_absolute_difference_in_changes_between_members_as_percent_of_their_mean_size": 0.0}}}, {"quantity": "the reaction energy, in eV", "methods_and_checks": ["Plane-wave PAW DFT on slabs in VASP 6.6.1, with no zero-point terms. A learned potential proposed the structures, r²SCAN+rVV10 converged them, and any other method is a single point on those. This sort of step missed our check against measurements. Against 4 measured apparent activation energies, of silanes with silica's OH and of water with Al–CH₃, with zero-point terms added, r²SCAN+rVV10 was off by 0.27 eV on average (31% of their mean size), and too low in 2. On the same structures the error was 0.26 eV (30%) in HSE06-D3(BJ), 0.28 eV (33%) in rev-vdW-DF2, 0.48 eV (56%) in RPBE. Of 5 differences over 0.3 eV between those cases, r²SCAN+rVV10 had the right sign in 3, and was off by 0.45 eV (55%) on average. One reference was measured in supercritical CO₂, and one is our slope through two measured rates. No barrier of a metal precursor, or on a nitride, was checked. As a rough test of energies, one molecule's ligand exchanges in r²SCAN+rVV10 released this share of a whole cycle's measured heat, which includes the film's condensation: 72% for Al₂O₃. These checks, and any counts of repeated searches, are from calculations in our DFT code, another code. On our DFT code's structures for 81 cases, VASP's barriers and energies differed from that code's by a mean 0.016 eV in r²SCAN+rVV10 (1.4% of their mean size), by 0.009 eV or less in HSE06-D3(BJ) and RPBE (under 1%), and by 0.031 eV in rev-vdW-DF2 (3%). In the 38 quickest of 64 cases that were repeated whole, r²SCAN+rVV10's values differed by a median 0.013 eV (1%). But three of those searches ended with another path or site, and had values up to fourfold, or 1.5 eV, apart. RPBE has no dispersion term, so can put a state that dispersion binds, as it does a large adsorbed molecule, far too high. The methods' agreement is therefore also counted without it. A value “on a cluster” is a hybrid's on the slab, corrected to the named method on a cluster that is cut from it, and so isn't independent of that hybrid's."], "members": [{"member": "Cl", "note": "Its first exchange was kept to paired silanols, and so may be at another site than that exchange's own record has. It lies at whichever site of one amorphous patch its own search chose, so a difference from another member can be that of their sites.", "r²SCAN+rVV10": 0.27, "HSE06-D3(BJ)": 0.31, "rev-vdW-DF2": 0.24, "RPBE": 0.25}, {"member": "NMe₂", "note": "Its own record lists a doubt. Its first exchange was kept to paired silanols, and so may be at another site than that exchange's own record has. It lies at whichever site of one amorphous patch its own search chose, so a difference from another member can be that of their sites.", "r²SCAN+rVV10": -0.61, "HSE06-D3(BJ)": -0.6, "rev-vdW-DF2": -0.59, "RPBE": -0.95}], "agreement": {"margin": 0.03, "all methods but RPBE": {"on_each_member's_sign": {"agree": 2, "disagree": 0}, "on_each_pair's_order": {"agree": 1, "disagree": 0}}, "all methods": {"on_each_member's_sign": {"agree": 2, "disagree": 0}, "on_each_pair's_order": {"agree": 1, "disagree": 0}}, "HSE06-D3(BJ) against r²SCAN+rVV10": {"on_each_member's_sign": {"agree": 2, "disagree": 0}, "on_each_pair's_order": {"agree": 1, "disagree": 0}, "mean_difference": 0.025, "mean_absolute_difference_as_percent_of_the_mean_size": 5.7, "mean_absolute_difference_in_changes_between_members_as_percent_of_their_mean_size": 3.4}, "rev-vdW-DF2 against r²SCAN+rVV10": {"on_each_member's_sign": {"agree": 2, "disagree": 0}, "on_each_pair's_order": {"agree": 1, "disagree": 0}, "mean_difference": -0.005, "mean_absolute_difference_as_percent_of_the_mean_size": 5.7, "mean_absolute_difference_in_changes_between_members_as_percent_of_their_mean_size": 5.7}, "RPBE against r²SCAN+rVV10": {"on_each_member's_sign": {"agree": 2, "disagree": 0}, "on_each_pair's_order": {"agree": 1, "disagree": 0}, "mean_difference": -0.18, "mean_absolute_difference_as_percent_of_the_mean_size": 40.9, "mean_absolute_difference_in_changes_between_members_as_percent_of_their_mean_size": 36.4}}}]}